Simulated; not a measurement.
{"material": "amorphous Al₅₅Si₄₅ oxide", "nominal_atomic_percent": {"Al": 20.18, "O": 63.3, "Si": 16.51}, "how_its_cells_were_made": "The learned potential PET-MAD-S 1.6 cooled 6 melts of about 99 atoms (starting temperature 3800 to 4000 K) at 83 to 87 K/ps, with its pressure corrected to DFT's, to 45% of their starting temperature, and then to 300 K in a few ps. VASP, in r²SCAN+rVV10 without spin, then relaxed each glass's atoms and volume at 0 K. Springs kept the hot anions from pairing. So fast a quench leaves more disorder than a real glass has, and the composition may really crystallise or unmix.", "cell": "Number 1 of 6. One cell's values scatter about the glass's.", "atoms_in_the_cell": {"Al": 20, "O": 62, "Si": 16}, "structure": {"method": "A learned potential's quench, last relaxed in r²SCAN+rVV10 by our DFT code.", "cubic_cell_side_angstrom": 10.603, "positions_angstrom": {"Al": [[3.29, 7.57, 0.21], [9.01, 1.04, 10.42], [4.71, 2.67, 6.83], [8.2, 4.71, 4.07], [8.93, 9.8, 6.35], [1.01, 9.14, 4.47], [4.42, 2.23, 2.74], [9.52, 7.42, 2.6], [5.5, 5.59, 5.97], [3.55, 7.98, 4.78], [1.08, 1.8, 5.45], [3.96, 2.62, 9.88], [3.24, 4.63, 4.58], [1.6, 6.95, 2.8], [6.96, 7.58, 4.87], [6.13, 0.91, 0.83], [1.97, 3.32, 8.04], [3.66, 10.53, 8.13], [6.27, 8.59, 7.67], [8.47, 7.41, 8.63]], "O": [[3.85, 1.02, 6.67], [6.2, 2.05, 7.39], [2.08, 8.24, 5.79], [6.12, 7.71, 3.35], [6.77, 7.77, 9.18], [2.96, 6.92, 9.25], [8.53, 3.57, 6.63], [4.19, 1.5, 4.24], [8.11, 8.77, 7.49], [7.92, 0.61, 3.52], [1.78, 2.8, 9.76], [4.94, 7.64, 0.45], [7.65, 3.53, 9.06], [0.27, 6.87, 1.49], [10.11, 2.26, 4.86], [8.49, 3.46, 2.35], [8.6, 5.83, 7.98], [3.76, 3.12, 8.23], [7.01, 5.71, 4.94], [0.83, 5.61, 9.82], [3.44, 0.79, 9.72], [8.79, 8.95, 2.27], [4.28, 0.88, 1.48], [4.34, 9.52, 5.06], [8.19, 8.96, 4.85], [7.93, 1.28, 1.18], [7.31, 7.36, 0.95], [3.82, 3.95, 2.94], [3.01, 6.24, 1.54], [6.35, 9.86, 0.37], [1.78, 5.52, 3.85], [7.91, 0.92, 9.12], [8.46, 0.85, 6.25], [6.11, 2.2, 2.31], [5.66, 5.46, 1.97], [2.5, 8.35, 3.38], [0.03, 9.41, 6.38], [2.75, 9.21, 0.58], [1.23, 2.12, 7.11], [5.11, 9.68, 8.17], [1.98, 0.28, 4.94], [4.04, 3.9, 0.46], [1.78, 1.08, 1.1], [9.36, 5.06, 0.55], [10.09, 2.51, 0.44], [0.16, 7.65, 3.8], [9.53, 7.52, 9.98], [5.95, 7.51, 6.32], [6.2, 4.87, 7.39], [8.21, 6.17, 2.86], [2.18, 9.68, 8.01], [4.06, 6.27, 4.97], [4.49, 3.97, 5.66], [0.77, 7.38, 7.88], [1.92, 4.99, 7.57], [7.64, 2.89, 4.4], [5.71, 2.0, 10.03], [10.59, 0.51, 9.88], [0.47, 3.88, 2.35], [1.8, 3.34, 4.7], [10.33, 10.26, 3.94], [9.88, 4.88, 4.47]], "Si": [[3.63, 0.34, 5.17], [9.78, 3.79, 1.41], [10.28, 6.3, 0.05], [4.12, 4.98, 1.63], [7.67, 2.04, 2.79], [1.69, 6.22, 8.57], [0.88, 1.69, 10.5], [3.05, 0.15, 0.61], [8.83, 9.89, 3.55], [6.69, 6.69, 2.25], [0.66, 4.3, 3.94], [6.31, 8.3, 0.07], [7.73, 4.51, 7.74], [6.88, 2.1, 8.83], [8.69, 2.3, 5.63], [1.29, 8.71, 7.14]]}}, "density": {"method": "The volume that VASP's r²SCAN+rVV10 gave after the learned potential's quench.", "known_error": "It was 4% from the measured density (root mean square) in 45 oxide glasses and dense films.", "g_per_cm3": 2.76}, "thermal_conductivity": {"method": "Calculated by the harmonic theory of Allen and Feldman, in r²SCAN+rVV10 without spin, by our plane-wave PAW DFT code. That relaxed the cell's atoms again at its volume, to 0.003 eV/Å, and found its force constants by perturbation theory, at 500 eV and Γ. They were interpolated to 4×4×4 wavevectors, with the long-ranged forces of the Born charges. A mode's diffusivity sums its couplings to the others by the heat flux, and we gave that sum's delta function a Gaussian's standard deviation of 1.6 meV, which is four spacings of the lower half of the modes. The modes have Bose–Einstein statistics, and the structure is frozen at every temperature. Anharmonicity, the long free paths of sound waves, any electrons' heat and a film's interfaces are left out.", "known_error": "It usually reads low, and it failed its check on films. For about 55 bulk oxide glasses at room temperature, it gave a median 0.8 of the measured value, and 0.65 to 1.1 for eight in ten. About a quarter of those were measured as diffusivities, which we multiplied by our own heat capacities. For 19 oxide and nitride films the median was 0.8 too, but that range was 0.5 to 1.6, and it predicted the changes between one laboratory's films no better than assuming none. In–Zn and In–Ga–Zn oxides read 0.45 to 0.75, and no oxide of Hf or Zr could be checked. Other temperatures are nearly unchecked, and the cold values can be much lower still, as Si₃N₄'s was at 100 K.", "at_300_k_w_per_m_k": 1.09, "along_x_y_and_z_at_300_k_w_per_m_k": [1.09, 1.14, 1.05], "by_temperature_w_per_m_k": {"100 K": 0.466, "150 K": 0.697, "200 K": 0.869, "250 K": 0.996, "300 K": 1.09, "400 K": 1.22, "500 K": 1.3, "600 K": 1.34}}, "dielectric_response": {"method": "Perturbation theory in r²SCAN+rVV10 by our DFT code, on a shifted 2×2×2 mesh, with the ions' part from the harmonic modes at Γ. One soft mode can dominate that part in a cell.", "known_error": "These weren't themselves checked against measurements. In 356 oxide cells both constants were a median 2% above those of a method in VASP, whose static constant erred by about 25% against measured oxides. That one was 1.6 to 1.8 times too high for five of nine films with much La or Zr, and only 0.4 to 0.6 of the four highest measured constants, those of Nb₂O₅, SrTa₂O₆, LaLuO₃ and a bismuth borate.", "electronic_dielectric_constant": 2.53, "static_dielectric_constant": 6.32, "mean_born_charges_e": {"Al": 2.76, "O": -1.71, "Si": 3.18}}, "run_times": ["r²SCAN+rVV10 relaxation, perturbation theory with a field and Allen–Feldman sums in our DFT code (98 atoms): 266 s on 16 vCPUs (AMD EPYC)."]}